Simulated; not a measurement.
{"formula": "BaSO4", "space_group": "Pnma", "property": "relaxed structure and ground state", "method": {"name": "PBE", "program": "dft", "in_general": "The crystal is relaxed with density functional theory in a plane-wave PAW code, using PBE, a GGA functional, with spin. DFT starts from a learned potential's guess (PET-MAD or PET-OMat) where that lies near the starting structure, and from the starting structure too where the guess goes far. A few collinear magnetic orders are tried wherever a moment survives, and the relaxation keeps the starting symmetry unless such an order lowers it. All this is at 0 K, for perfectly ordered crystals, without zero-point energy, spin–orbit coupling, a Hubbard U or long-range dispersion forces."}, "values": {"volume_Å3_per_atom": 15.1, "density_g_per_cm3": 4.28, "formation_energy_eV_per_atom": -2.234, "band_gap_eV": 6.01, "least_direct_gap_eV": 6.07, "magnetic_order": "none"}, "structure": {"cell": {"a": 8.984, "b": 5.553, "c": 7.263}, "sites": [["Ba", "4c", 0.1857, 0.25, 0.1564], ["S", "4c", 0.0619, 0.25, 0.6899], ["O", "4c", 0.1821, 0.25, 0.5479], ["O", "4c", 0.4109, 0.25, 0.892], ["O", "8d", 0.0802, 0.0305, 0.8104]], "relaxed_in": "PBE", "starting_structure": "a measured one from the Crystallography Open Database", "before_relaxation": {"space_group": "Pnma", "cell": {"a": 8.881, "b": 5.454, "c": 7.157}, "sites": [["Ba", "4c", 0.1845, 0.25, 0.1584], ["S", "4c", 0.0625, 0.25, 0.691], ["O", "4c", 0.1824, 0.25, 0.5501], ["O", "4c", 0.412, 0.25, 0.8927], ["O", "8d", 0.0806, 0.0301, 0.8111]]}}, "measured": ["Measured at 293 K: a = 8.881 Å, b = 5.454 Å and c = 7.157 Å (Paulsen et al., Zeitschrift für Kristallographie - New Crystal Structures, 2023; COD 8107510). The relaxed volume is 4.5% larger. In the measured cell, the relaxed fractional coordinates put every atom within 0.02 Å of its measured place."], "notes_on_the_results": {"notes": ["Relaxed BaSO₄: space group Pnma, 24 atoms in the primitive cell, 15.10 Å³ per atom, 4.28 g/cm³", "Neighbours: Ba has 12 O at 2.79 to 3.37 Å. S has 4 O (1 at 1.48, 1 at 1.49 and 2 at 1.51 Å). O1 has 1 S at 1.49 Å and 3 Ba (1 at 2.84 and 2 at 3.12 Å). O2 has 1 S at 1.48 Å and 3 Ba (1 at 2.79 and 2 at 3.37 Å). O3 has 1 S at 1.51 Å and 3 Ba (1 at 2.85, 1 at 2.86 and 1 at 2.95 Å). The shortest Ba–S distance is 3.57 Å.", "Formation energy: −2.234 eV per atom, from bcc Ba (space group Im-3m), orthorhombic S₈ (space group Fddd) and O₂ molecules.", "Magnetism: no moments survive from a start with parallel spins.", "Band gap (PBE): 6.01 eV, indirect, from a point near k = (0, 0, 0.34) to Γ. At their nearest, the two edges' k-points lie 0.29 Å⁻¹ apart. The least direct gap is 6.07 eV, at Γ. Here k is in the reciprocal axes of the conventional cell."]}, "run_times": {"this_calculation": ["The learned potential PET-MAD, first guess at the structure, which DFT may not use (24 atoms): 11 s on 4 vCPUs (Intel Xeon).", "PBE single point, 2 runs (24 atoms): 13 s (120 k-points) and 22 s (36 k-points, spin-polarised) on 4 vCPUs (Intel Xeon).", "PBE relaxation (24 atoms, 36 k-points, 8 steps): 1.9 min on 4 vCPUs (Intel Xeon).", "PBE single point with band energies (24 atoms, 24 k-points, bands at 55 k-points): 13 s on 16 vCPUs (AMD EPYC).", "PBE single point with band energies, 2 runs (24 atoms, 24 k-points): 15 s (bands at 7 k-points) and 30 s (bands at 15 k-points) on 4 vCPUs (Intel Xeon).", "Together these used 17 vCPU-minutes."]}}